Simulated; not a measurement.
{"formula": "Rb4LiMn3Br12", "space_group": "Im-3m", "property": "band gap", "method": {"name": "HSE06, without phonons or spin–orbit coupling", "program": "dft", "known_error": "In our tests HSE06 and r²SCAN disagreed on which magnets are half-metals, as on Co₂MnSi and Co₂FeSi, and we have no test of one spin's gap against measurement."}, "notes": ["HSE06 exaggerates a metal's splitting of the spins, and can make a half-metal of one that really has no such gap, or no moments.", "The calculation keeps the crystal's symmetry, so it could miss a gap that needs orbitals or charges to order, or atoms to pair.", "The remaining notes are on the crystal's structure and ground state.", "r²SCAN+U+rVV10 can choose the wrong magnetic order, or give one to a crystal that really has none."], "caution": "The crystal's structure or ground state is in some doubt; see the notes after the results.", "structure": {"cell": {"a": 10.57}, "sites": [["Rb", "8c", 0.25, 0.25, 0.25], ["Li", "2a", 0, 0, 0], ["Mn", "6b", 0, 0.5, 0.5], ["Br", "12d", 0.25, 0, 0.5], ["Br", "12e", 0.2562, 0, 0]], "relaxed_in": "r²SCAN+U+rVV10 (U = 1.7 eV on Mn)", "starting_structure": "a calculated one from the Alexandria database"}, "values": {"band_gap_eV": 0.0, "gap_of_one_spin_eV": 4.48, "sizes_of_the_largest_moments_within_atomic_spheres_μB": {"Mn": 4.39}}, "ground_state": {"method": "r²SCAN+U+rVV10", "program": "dft", "energy_above_hull_meV_per_atom": 22, "band_gap_eV": 0.0, "magnetic_order": "ferromagnetic"}, "notes_on_the_results": {"notes": ["It is a half-metal in HSE06: the minority spin has a gap of 4.48 eV, with the Fermi level about 0.6 eV above the gap's lower edge.", "In r²SCAN+U+rVV10 it is a half-metal too.", "The remaining notes are on the crystal's structure and ground state.", "The ground state's Fermi level lies about 0.3 eV below a gap of about 2.9 eV, with 1 hole between them for every 20 atoms. A functional without exact exchange, or a high symmetry, can spread out a carrier that the real crystal traps.", "The crystal comes out as a metal with its U, which suits insulators: a U favours moments, and an order of charges or orbitals that would open a gap can be missed."]}, "run_times": {"this_property": ["HSE06 single point with band energies (20 atoms, 3×3×3 k-mesh, bands at 5 k-points, spin-polarised): 71 s on 16 vCPUs (Intel Xeon).", "HSE06 single point with band energies (20 atoms, 3×3×3 k-mesh, bands at 5 k-points, spin-polarised): 52 s on 32 vCPUs (Intel Xeon).", "PBEsol+U single point, 2 runs (20 atoms, 2×2×2 k-mesh, spin-polarised): 7 to 8 s each on 4 vCPUs (Intel Xeon).", "PBEsol+U search for the lowest filling of the orbitals (20 atoms, 2×2×2 k-mesh, spin-polarised, light settings): 8 s on 4 vCPUs (Intel Xeon).", "Together these used 48 vCPU-minutes."]}}